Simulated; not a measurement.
{"formula": "Cu7Mn11O24", "space_group": "C2/m", "property": "magnetic ground state among collinear orders", "method": {"name": "r²SCAN+U (U = 3 eV on Cu and 1.7 eV on Mn)", "program": "dft", "known_error": "On oxides and halides with a U in our tests, it told rightly whether a magnet has a net moment or is an antiferromagnet in 158 of 184, missed measured ordered moments by 0.3 μB on average, and gave an order to 10 of 11 that really have none. Its competing phases and elements may have used any of our builds. Put on one zero, their energies agreed within 0.13 meV per atom in nine of ten, but about one magnetic run in fifty ended in another state."}, "notes": ["The moments are spins alone, and a site's is that within a sphere whose radius is about 0.4 of its atom's shortest bond.", "A label such as Cu1 counts that element's sites, in the structure's order.", "In our tests on ten oxides and oxychlorides of divalent Cu, the gap in r²SCAN with a U missed measured ones by 0.4 eV on average, and was from 1.0 too narrow to 0.4 too wide.", "Where Cu is beyond divalent, the gap and the moments can be false: r²SCAN with a U gave both to LaCuO₃, whose films are paramagnetic metals (Wang et al., arXiv:2504.07369, 2025)."], "caution": "Some of these results are doubtful; see the notes after them.", "values": {"magnetic_order": "ferrimagnetic", "kind_of_order_is_decided_in_this_method": false, "net_moment_μB_per_formula_unit": 36.0, "magnetisation_T": 0.96, "site_moments_μB": {"Cu1": -0.67, "Cu2": -0.16, "Cu3": -0.17, "Mn1": 2.79, "Mn2": 3.45, "Mn3": 2.82, "Mn4": 3.46, "Mn5": 2.83, "O1": -0.08, "O2": -0.14, "O4": -0.06, "O5": -0.04, "O6": -0.08}, "list_of_orders": [{"order": "the ground state's order (spins opposed in none of the Mn1–Mn5 pairs at 2.87 Å, none of the Mn3–Mn5 pairs at 2.88 Å, none of the Mn4–Mn5 pairs at 2.96 Å, all of the Cu1–Mn5 pairs at 2.96 Å and none of the Mn2–Mn3 pairs at 2.96 Å)", "energy_meV_per_magnetic_atom": -4.8}, {"order": "spins opposed in none of the Mn1–Mn5 pairs at 2.87 Å, half of the Mn3–Mn5 pairs at 2.88 Å, half of the Mn4–Mn5 pairs at 2.96 Å, all of the Cu1–Mn5 pairs at 2.96 Å and half of the Mn2–Mn3 pairs at 2.96 Å", "energy_meV_per_magnetic_atom": -1.6}, {"order": "spins opposed in none of the Mn1–Mn5 pairs at 2.87 Å, all of the Mn3–Mn5 pairs at 2.88 Å, all of the Mn4–Mn5 pairs at 2.96 Å, all of the Cu1–Mn5 pairs at 2.96 Å and all of the Mn2–Mn3 pairs at 2.96 Å", "energy_meV_per_magnetic_atom": -0.6}, {"order": "parallel spins", "energy_meV_per_magnetic_atom": 0}, {"order": "spins opposed in all of the Mn1–Mn5 pairs at 2.87 Å, none of the Mn3–Mn5 pairs at 2.88 Å, none of the Mn4–Mn5 pairs at 2.96 Å, none of the Cu1–Mn5 pairs at 2.96 Å and none of the Mn2–Mn3 pairs at 2.96 Å", "energy_meV_per_magnetic_atom": 5.2}]}, "structure": {"cell": {"a": 10.115, "b": 17.859, "c": 6.037, "beta": 126.71}, "sites": [["Cu", "2a", 0, 0, 0], ["Cu", "4i", 0.3663, 0, 0.6007], ["Cu", "8j", 0.1233, 0.1664, 0.3626], ["Mn", "2c", 0, 0, 0.5], ["Mn", "4e", 0.25, 0.25, 0], ["Mn", "4g", 0, 0.3365, 0], ["Mn", "4h", 0, 0.3374, 0.5], ["Mn", "8j", 0.2491, 0.0819, 0.9858], ["O", "4i", 0.237, 0, 0.759], ["O", "4i", 0.2421, 0, 0.1914], ["O", "8j", 0.0138, 0.41, 0.7813], ["O", "8j", 0.0171, 0.0753, 0.7421], ["O", "8j", 0.0127, 0.2616, 0.7802], ["O", "8j", 0.2368, 0.339, 0.7779], ["O", "8j", 0.2353, 0.3409, 0.2197]], "relaxed_in": "r²SCAN+U (U = 3 eV on Cu and 1.7 eV on Mn)", "starting_structure": "a calculated one from the Materials Project"}, "ground_state": {"method": "r²SCAN+U", "program": "dft", "energy_above_hull_meV_per_atom": 27}, "notes_on_the_results": {"notes": ["By their coarse meshes of k-points, the list's energies can be several meV off.", "The magnetic order is undecided, since the lowest states are too close to rank with confidence. One of them has a net moment of 8.0 μB per formula unit, and the values are for another. Spins are parallel out to 2.92 Å, and opposed in all of the Cu1–Mn5 pairs at 2.96 Å and in none of the Mn2–Mn3 pairs at 2.96 Å. That leaves out the Cu atoms with smaller moments.", "This is the lowest state found from 40 collinear starts. The list's distances and energies, per magnetic atom, are from rougher runs with fewer k-points, on the structure relaxed from parallel spins. With the two compared states relaxed and with the full k-points, this state lies 5.0 meV per magnetic atom below parallel spins. The list leaves out further states, from −0.1 up. The atoms that count as magnetic here are 1/7 of the Cu and all of the Mn.", "The electrons with a U may settle in several states, and this is the lowest that a search found in this cell."]}}